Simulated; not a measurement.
{"formula": "MnSnGe2Br8", "space_group": "P-1", "property": "refractive index and optical absorption", "method": {"name": "r²SCAN+U+rVV10 by independent particles, moved to HSE06's gap, without excitons, local fields, phonons or spin–orbit coupling", "program": "dft", "known_error": "We have no test on magnets, and in our tests on 54 other crystals with direct gaps over 1.2 eV, it missed the refractive index measured below the gap by 3% on average."}, "notes": ["In a magnet one shift for all transitions is crude, and those within an ion's own shell, which colour many such crystals, are missing.", "The onsets share the error of HSE06's gap. We have no test on such magnets, and in our tests on 44 magnetic insulators of 3d metals HSE06 missed the measured gap by 0.7 eV on average.", "The remaining notes are on the crystal's structure and ground state.", "In our tests on five chlorides and bromides, the gap in r²SCAN with a U was up to 1.5 eV too narrow.", "r²SCAN+U+rVV10 can choose the wrong magnetic order, or give one to a crystal that really has none."], "values": {"refractive_index_at_long_wavelengths": 2.28, "electronic_permittivity": 5.21, "refractive_index_at_589_nm": 2.44, "refractive_index_at_589_nm_by_polarisation": {"at 47° from a": 2.41, "at 32° from c": 2.43, "at 35° from b": 2.49}, "birefringence_at_long_wavelengths": 0.057, "birefringence_at_589_nm": 0.076, "abbe_number": 9.6, "onset_of_direct_absorption_at_1_per_μm_eV": 3.04, "onset_above_band_gap_eV": 0.31, "onset_of_direct_absorption_at_10_per_μm_eV": 3.33, "direct_absorption_at_589_nm_per_μm": 0, "efficiency_of_an_ideal_solar_cell_0.5_μm_thick_by_direct_absorption_percent": 3.8}, "structure": {"cell": {"a": 6.366, "b": 6.894, "c": 8.369, "alpha": 89.32, "beta": 89.99, "gamma": 88.31}, "sites": [["Mn", "1a", 0, 0, 0], ["Sn", "1b", 0, 0, 0.5], ["Ge", "2i", 0.4692, 0.4621, 0.7618], ["Br", "2i", 0.2276, 0.8284, 0.7751], ["Br", "2i", 0.236, 0.3279, 0.981], ["Br", "2i", 0.2661, 0.8642, 0.2313], ["Br", "2i", 0.2599, 0.3485, 0.5222]], "relaxed_in": "r²SCAN+U+rVV10 (U = 1.7 eV on Mn)", "starting_structure": "a calculated one from the Alexandria database"}, "ground_state": {"method": "r²SCAN+U+rVV10", "program": "dft", "energy_above_hull_meV_per_atom": 50, "magnetic_order": "antiferromagnetic"}, "notes_on_the_results": {"notes": ["Every transition is moved up by 0.47 eV, which makes the least direct gap 2.96 eV, as in HSE06. The band gap in HSE06 is 2.72 eV, and without phonons nothing is absorbed between the two.", "The transition across r²SCAN+U+rVV10's least direct gap is weak: its Kane energy 2|p|²/m is 0.01 eV, as a mean over polarisations. The first transition at that point whose mean Kane energy is 1 eV or more lies 0.44 eV higher.", "Some polarisation reaches 1 per μm at 3.01 eV, and at 3.23 eV all of them do, a spread of 0.22 eV. The first polarisation lies at 43° from b and the last at 34° from c, 86° apart.", "Up to 10 eV, the mean ε₂, smoothed by 0.1 eV, has a peak of 8.3 at 5.5 eV.", "Sunlight (AM1.5G) offers 3.8 mA/cm² above the band gap of 2.72 eV, of which a film 500 nm thick on a mirror, with no reflection at its front, absorbs 1.7 by direct transitions. With only the radiative loss of a perfect absorber with that gap, a film's efficiency would be 3.8%."]}, "run_times": {"this_property": ["HSE06 single point with band energies (24 atoms, 12 k-points, bands at 9 k-points, spin-polarised): 83 s on 32 vCPUs (Intel Xeon).", "PBEsol+U single point (24 atoms, 6 k-points, spin-polarised): 27 s on 4 vCPUs (Intel Xeon).", "HSE06 single point (24 atoms, 12 k-points, spin-polarised): 76 s on 32 vCPUs (Intel Xeon).", "r²SCAN+U+rVV10 single point with independent-particle optics (24 atoms, 54 k-points, 251 bands, k·p interpolation between the k-points, spin-polarised): 3.5 min on 16 vCPUs (Intel Xeon).", "r²SCAN+U+rVV10 single point with independent-particle optics (24 atoms, 54 k-points, 1 k-point for the optics, 56 empty bands, spin-polarised): 3.1 min on 16 vCPUs (Intel Xeon).", "Together these used 3.2 vCPU-hours."]}}